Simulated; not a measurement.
{"material": "P-3m1 La₂O₃(0001) on Im-3m W(111)", "what": "A dielectric film's permittivity, and the inverse capacitance of its ideal interface, calculated in r²SCAN+rVV10", "check_against_measurements": "The interface capacitance from this method failed its check against measurements, so it is only an ideal, abrupt interface's and shouldn't be taken for a real device's. On six measured capacitors it did worse than guessing, being about 60 m²/F too low for two of amorphous Al₂O₃, for which sapphire stood in, and from 7 too low to 9 too high for the others. The permittivities were far better than guessing, but also missed the bars that were set beforehand: the static one through a few crystals with soft modes, and the electronic one narrowly.", "cell": {"method": "Both lattices are from r²SCAN+rVV10 in VASP, and the electrode is strained to fit the film. This is the pair's smallest fit, whose faces needn't be those that would grow. The learned potential PET-MAD, with D3's dispersion, relaxed 32 placings and chose the endings and how the two lie. r²SCAN+rVV10 in our DFT code then relaxed the stack to 0.01 eV/Å, within any symmetry that it nearly had, and with the electrode's last 3 Å held where that potential left it. The DFT runs have no spin. It wasn't searched for unstable modes, and nothing tests whether the two would react.", "film": {"bulk_lattice_lengths_A": [3.924, 3.924, 6.077], "atoms": 80, "thickness_between_outer_atoms_A": 22.7, "plane_at_the_interface_before_relaxing": "4 O"}, "electrode": {"bulk_lattice_lengths_A": [3.159, 3.159, 3.159], "atoms": 33, "thickness_between_outer_atoms_A": 8.7, "plane_at_the_interface_before_relaxing": "3 W", "strain_in_the_plane": "+1.4% and +1.4%"}, "shortest_distance_across": "1.97 Å, from the electrode's W to the film's O"}, "definitions": "The permittivity is along the film's normal. For a film of thickness t, 1/C per area is t/(ε ε₀) plus this one interface's inverse capacitance, and a capacitor's other interface adds its own. t counts from where the film would begin if all its atoms had the density of its middle, and each Å by which that plane is moved into the film adds 11.29/ε m²/F. A negative value only means that the film acts thinner than t. The added oxide thickness is the same quantity in Å of SiO₂. The electrode's imperfect screening is included. A small part of that, the Fermi level's rise within its bands, was worked out from its levels outside the program. Here t counts from 1.27 Å above the electrode's highest atom. Our DFT code's own output counts t from the input's dielectric_boundary, midway between the two sides, and lacks that small part, so it prints another value.", "with_relaxed_ions": {"method": "r²SCAN+rVV10, on 4×4 k-points with 0.15 eV of Gaussian smearing. A charged sheet over the film draws in 3×10¹² electrons per cm², and the values come from a straight line through the potential's change in the film. The ions relax in its field, at 0 K, with the film free along its normal and in shear but clamped in its plane. Constant forces cancel those that the first relaxation left.", "program": "Our DFT code (PAW, 500 eV)", "known_error": "The permittivity was a median of 4% from measurements at room temperature, on 39 crystals, but four of the five measured above 30 came out 18 to 110% too high. The inverse capacitance failed its check, and in trials on about 40 stacks a thicker film, a tighter relaxation or an electrode's finer k-mesh moved it by up to 0.8 m²/F, but for one that then fell into another structure.", "warnings": ["Some of these results are doubtful; see the notes after them."], "errors_from_the_lines_bend_and_any_leak_alone": {"permittivity": 0.4, "inverse_capacitance_m2_per_F": 0.09}, "static_permittivity": 25.2, "inverse_interface_capacitance_m2_per_F": 0.8, "added_oxide_thickness_A": 0.3, "notes_on_the_results": {"warnings": ["The gate stack's results may be inaccurate because the permittivity varies by 1.6% near the middle of the film. Use a thicker film of one material."]}}, "with_frozen_ions": {"method": "r²SCAN+rVV10, on 4×4 k-points with 0.15 eV of Gaussian smearing. A charged sheet over the film draws in 3×10¹² electrons per cm², and the values come from a straight line through the potential's change in the film. The ions are frozen.", "program": "Our DFT code (PAW, 500 eV)", "known_error": "The permittivity was 5% too high on average, against 36 measured crystals. This inverse capacitance wasn't compared with measurements. A k-mesh twice as fine moved it by up to 0.3 m²/F on ten electrodes. VASP repeated it within 0.5 on five of the six stacks that had a value in both codes.", "errors_from_the_lines_bend_and_any_leak_alone": {"permittivity": 0.04, "inverse_capacitance_m2_per_F": 0.3}, "electronic_permittivity": 4.42, "inverse_interface_capacitance_m2_per_F": -0.9, "added_oxide_thickness_A": -0.3}, "bulk_crystal": {"method": "The dielectric response of the film's bulk crystal in r²SCAN+rVV10, along the film's normal, at 0 K and in a fixed cell", "program": "our DFT code", "known_error": "Against measurements, the electronic value was 5% too high on average (41 crystals). The static one was a median of 5% off (43), but up to 60% too high where a mode is soft, and over three times too high in rutile.", "pressure_at_this_lattice_GPa": 0.3, "static_permittivity": 24.9, "electronic_permittivity": 4.42}, "structure": {"about": "As relaxed above. The first 80 atoms are the film's.", "cell_in_the_plane_A": [[7.848, 0.0], [-3.924, 6.797]], "symbols": "O La O La O O La O La O O La O La O O La O La O O La O La O O La O La O O La O La O O La O La O O La O La O O La O La O O La O La O O La O La O O La O La O O La O La O O La O La O O La O La O W W W W W W W W W W W W W W W W W W W W W W W W W W W W W W W W W", "positions_A": "0.00 2.27 39.36; 1.96 1.14 38.75; 0.00 0.00 37.24; 0.00 2.27 35.76; 1.96 1.14 35.10; 0.00 2.27 33.31; 1.96 1.13 32.66; 0.01 0.00 31.17; 0.00 2.27 29.68; 1.96 1.13 29.01; 0.00 2.27 27.24; 1.96 1.16 26.57; -0.03 0.01 25.06; -0.03 2.28 23.56; 1.94 1.16 22.96; -0.05 2.30 21.04; 1.90 1.06 20.51; 4.19 6.36 18.99; -0.26 2.76 17.35; 1.13 1.04 16.62; -1.96 5.67 39.35; 0.00 4.53 38.75; -1.96 3.40 37.24; -1.96 5.67 35.76; 0.00 4.53 35.10; -1.96 5.67 33.32; 0.00 4.54 32.66; -1.96 3.41 31.17; -1.96 5.67 29.66; 0.00 4.53 29.01; -1.96 5.67 27.19; 0.02 4.52 26.57; -1.95 3.36 25.06; -1.96 5.67 23.67; 0.03 4.54 22.96; -1.96 5.67 21.34; -0.03 4.63 20.51; -1.71 3.85 18.99; -1.96 5.67 17.36; 0.34 5.31 16.62; 3.93 2.27 39.36; 5.89 1.14 38.75; 3.93 0.00 37.24; 3.93 2.27 35.76; 5.89 1.14 35.09; 3.93 2.27 33.31; 5.89 1.14 32.66; 3.92 0.00 31.17; 3.92 2.27 29.68; 5.89 1.14 29.03; 3.93 2.27 27.24; 5.89 1.14 26.58; 3.95 0.03 25.06; 3.94 2.24 23.56; 5.89 1.14 22.88; 3.93 2.21 21.04; 5.89 1.14 20.33; 3.42 0.00 18.99; 3.63 1.80 17.35; 5.89 1.14 17.83; 1.96 5.67 39.36; 3.92 4.53 38.75; 1.96 3.40 37.24; 1.96 5.67 35.76; 3.93 4.53 35.10; 1.96 5.67 33.31; 3.93 4.54 32.66; 1.96 3.40 31.16; 1.96 5.67 29.68; 3.93 4.53 29.01; 1.96 5.67 27.24; 3.91 4.52 26.57; 1.96 3.40 25.13; 1.99 5.69 23.56; 3.92 4.50 22.96; 2.01 5.70 21.04; 4.03 4.51 20.51; 1.96 3.40 18.50; 2.52 5.65 17.35; 4.43 3.85 16.62; 3.27 5.67 6.00; 4.58 3.40 6.78; 5.89 1.14 7.60; 3.27 5.67 8.50; 0.66 1.13 9.42; 5.89 1.14 10.34; 3.26 5.67 11.25; 0.66 1.13 12.09; 5.89 1.14 13.15; 3.24 5.69 13.90; 0.76 1.08 14.69; 3.27 1.14 6.00; 0.66 5.67 6.78; 1.96 3.40 7.60; 3.27 1.14 8.50; 4.58 3.40 9.42; 1.96 3.40 10.33; 3.28 1.14 11.25; 4.58 3.41 12.09; 1.96 3.40 13.13; 3.31 1.15 13.90; 4.58 3.52 14.69; -0.65 3.40 6.00; 0.66 1.14 6.78; -1.96 5.67 7.60; -0.65 3.40 8.50; 0.66 5.67 9.42; -1.96 5.67 10.33; -0.65 3.39 11.25; 0.65 5.66 12.09; -1.96 5.67 13.11; -0.65 3.36 13.90; 0.55 5.60 14.69"}, "run_times": ["structure search with the learned potential PET-MAD and D3 (113 atoms): 135 s on 16 vCPUs (Intel Xeon).", "r²SCAN+rVV10 relaxation of the stack in our DFT code (113 atoms): 368 s on 16 vCPUs (AMD EPYC).", "r²SCAN+rVV10 gating of the stack with frozen ions in our DFT code (113 atoms): 404 s on 16 vCPUs (AMD EPYC).", "r²SCAN+rVV10 gating of the stack with relaxed ions in our DFT code (113 atoms): 1,031 s on 32 vCPUs (AMD EPYC).", "r²SCAN+rVV10 dielectric response of the bulk crystal in our DFT code (5 atoms): 27 s on 16 vCPUs (AMD EPYC)."]}